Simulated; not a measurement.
{"formula": "BiCo2GaS6", "space_group": "P2_1/m", "property": "band gap", "method": {"name": "HSE06, without phonons or spin–orbit coupling, but for the values that name the coupling", "program": "dft", "known_error": "In our tests on eight compounds of Cr, Fe, Co or Ni without moments, HSE06's gap was always wider than the measured one, by 0.5 to 2.3 eV, about as much as it lay above plain r²SCAN's."}, "notes": ["If this gap lies between the filled and the empty d levels of Co, HSE06 may overstate it, since in pyrite it sets such levels over 1 eV farther apart than GW does (Zhang and Jiang, 2021, Front. Chem. 9, 747972).", "HSE06's band edges were sought on its k-mesh, at points where the ground state's bands lie at or near their edges, and where its own levels pointed to a narrower gap. So a place that symmetry doesn't fix is usually taken from those bands, and is only rough.", "The change that spin–orbit coupling makes to the gap is from HSE06 made self-consistent with it.", "Coordinates of k are in the reciprocal axes of the conventional cell."], "structure": {"cell": {"a": 10.392, "b": 3.55, "c": 11.156, "beta": 114.93}, "sites": [["Bi", "2e", 0.0916, 0.25, 0.3599], ["Co", "2e", 0.2511, 0.25, 0.7562], ["Co", "2e", 0.4619, 0.25, 0.3598], ["Ga", "2e", 0.6548, 0.25, 0.9099], ["S", "2e", 0.0622, 0.25, 0.8123], ["S", "2e", 0.2562, 0.25, 0.1592], ["S", "2e", 0.4493, 0.25, 0.7147], ["S", "2e", 0.6269, 0.25, 0.5665], ["S", "2e", 0.6421, 0.25, 0.1064], ["S", "2e", 0.8495, 0.25, 0.3881]], "relaxed_in": "r²SCAN", "starting_structure": "a calculated one from the Open Quantum Materials Database"}, "values": {"band_gap_eV": 1.15, "gap_type": "indirect", "valence_top_at": "zone-boundary point k = (0.5, 0, 0)", "conduction_bottom_at": "near k = (0, 0.32, 0)", "least_direct_gap_eV": 1.66, "least_direct_gap_at": "zone-boundary point k = (0.5, 0, −0.5)", "band_gap_with_spin_orbit_eV": 1.09, "least_direct_gap_with_spin_orbit_eV": 1.53}, "ground_state": {"method": "r²SCAN", "program": "dft", "energy_above_hull_meV_per_atom": 63, "band_gap_eV": 0.49, "band_gap_with_spin_orbit_eV": 0.45, "magnetic_order": "none"}, "run_times": {"this_property": ["HSE06 single point with band energies (20 atoms, 48 k-points, bands at 8 k-points): 37 s on 32 vCPUs (AMD EPYC).", "HSE06 single point with band energies (20 atoms, 15 k-points, bands at 3 k-points): 19 s on 16 vCPUs (AMD EPYC).", "HSE06+SOC single point with band energies (20 atoms, 15 k-points, bands at 3 k-points): 1.8 min on 32 vCPUs (AMD EPYC).", "Together these used 81 vCPU-minutes."]}}